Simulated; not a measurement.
{"formula": "Y2NiSn", "space_group": "P2_1/m", "property": "Mössbauer parameters", "of": {"nucleus": "119Sn"}, "method": {"name": "r²SCAN", "program": "dft", "known_error": "In our tests its isomer shifts missed 27 measured ones by 0.12 mm/s on average, and its splittings were typically a quarter off, and too large for tin(II)."}, "notes": ["The parameters are for atoms at rest. Velocities are for the γ ray of 23.87 keV. The splitting has the sign of eQVzz, for the excited level's tabulated quadrupole moment Q of −132 mb (Stone, IAEA, INDC(NDS)-0833, 2021).", "The isomer shift is against CaSnO₃ or SnO₂, from the density at the nucleus by a straight line that is fitted to the measured shifts of 27 sites. How well it ranks similar crystals hasn't been tested.", "Spin–orbit coupling is left out, which can move the gradients at and beside Sn. In our tests it moved some heavy elements' by next to nothing, and Bi's in Bi₂Se₃ by over half."], "values": {"sites": {"Sn": {"isomer_shift_mm_per_s": 1.79, "quadrupole_splitting_mm_per_s": 0.49, "Vzz_1e21_V_per_m2": -5.83, "asymmetry": 0.29, "Vzz_axis": "at 50° to its shortest bond (to Ni)"}}}, "structure": {"cell": {"a": 6.071, "b": 4.185, "c": 8.124, "beta": 110.81}, "sites": [["Y", "2e", 0.2102, 0.25, 0.4518], ["Y", "2e", 0.2228, 0.25, 0.9], ["Ni", "2e", 0.6529, 0.25, 0.2908], ["Sn", "2e", 0.663, 0.25, 0.7909]], "relaxed_in": "r²SCAN", "starting_structure": "a guess, made by putting other elements into a known structure and scaling its cell"}, "ground_state": {"method": "r²SCAN", "program": "dft", "energy_above_hull_meV_per_atom": 74, "magnetic_order": "none"}, "notes_on_the_results": {"notes": ["By Löwdin's projections, Sn's valence shell holds 1.39 s and 3.44 p electrons, of which the p orbital along the axis of Vzz holds 1.18 electrons, and the two across it 1.13 each on average. These counts move charge from anions to cations, so they compare only between sites with like neighbours, and to about 0.03 electron. In our tests an imbalance of under 0.2 electron followed the gradient poorly. In a few test crystals an s electron was worth about +3.6 mm/s of shift, and a p electron −0.4."]}, "run_times": {"this_property": ["r²SCAN single point with electric field gradients, 2 runs (8 atoms): 17 s (972 k-points) and 51 s (2,112 k-points) on 16 vCPUs (AMD EPYC).", "r²SCAN single point (8 atoms, 480 k-points): 20 s on 16 vCPUs (AMD EPYC).", "Together these used 23 vCPU-minutes."]}}